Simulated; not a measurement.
{"formula": "ZrB12", "space_group": "Fm-3m", "property": "relaxed structure and ground state", "method": {"name": "rev-vdW-DF2", "program": "VASP 6.6.1", "in_general": "The crystal is relaxed with density functional theory in VASP, a plane-wave PAW code, using rev-vdW-DF2, a nonlocal van der Waals functional, with spin. DFT starts from a learned potential's guess (PET-MAD or PET-OMat) where that lies near the starting structure, and from the starting structure too where the guess goes far. A few collinear magnetic orders are tried wherever a moment survives, and the relaxation keeps the starting symmetry unless such an order lowers it. All this is at 0 K, for perfectly ordered crystals, without zero-point energy, spin–orbit coupling or a Hubbard U. VASP gives the energies, forces and stresses, and our own optimiser moves the atoms and the cell, with the stress corrected for the finite cutoff."}, "values": {"volume_Å3_per_atom": 7.77, "density_g_per_cm3": 3.63, "formation_energy_eV_per_atom": -0.236, "band_gap_eV": 0.0, "magnetic_order": "none"}, "structure": {"cell": {"a": 7.392}, "sites": [["Zr", "4a", 0, 0, 0], ["B", "48i", 0.5, 0.1697, 0.1697]], "relaxed_in": "rev-vdW-DF2", "starting_structure": "a measured one from the Crystallography Open Database", "before_relaxation": {"space_group": "Fm-3m", "cell": {"a": 7.408}, "sites": [["Zr", "4a", 0, 0, 0], ["B", "48i", 0.5, 0.1698, 0.1698]]}}, "measured": ["Measured at 293 K: a = 7.408 Å (Zeitschrift für Kristallographie - New Crystal Structures 217, 301, 2002; COD 8100741). The relaxed volume is 0.7% smaller. In the measured cell, the relaxed fractional coordinates put every atom within 0.01 Å of its measured place."], "notes_on_the_results": {"notes": ["Relaxed ZrB₁₂: space group Fm-3m, 13 atoms in the primitive cell, 7.77 Å³ per atom, 3.63 g/cm³", "Neighbours: Zr has 24 B at 2.75 Å. B has 5 B (1 at 1.68 and 4 at 1.77 Å) and 2 Zr at 2.75 Å.", "Formation energy: −0.236 eV per atom, from hcp Zr (space group P6_3/mmc) and α-rhombohedral B (space group R-3m).", "Magnetism: no moments survive from a start with parallel spins.", "Band gap (rev-vdW-DF2): none, so it is a metal. The density of states at the Fermi level, averaged over about 0.1 eV, is 0.10 per eV per atom."]}, "run_times": {"this_calculation": ["VASP, rev-vdW-DF2 single point, 2 runs (13 atoms): 30 s (4×4×4 k-mesh, spin-polarised, light settings) and 38 s (432 k-points) on 16 vCPUs (Intel Xeon).", "The learned potential PET-OMat, finite-difference Hessian to precondition DFT's relaxation (13 atoms): 10 s on 4 vCPUs (AMD EPYC).", "VASP, rev-vdW-DF2 relaxation (13 atoms, 6×6×6 k-mesh, 3 steps): 56 s on 16 vCPUs (Intel Xeon).", "VASP, rev-vdW-DF2 single point with band energies (13 atoms, 432 k-points, bands at 45 k-points): 46 s on 16 vCPUs (Intel Xeon).", "Together these used 46 vCPU-minutes."]}}